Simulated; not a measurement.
{"formula": "Tl2Cu2S3", "space_group": "Pnma", "property": "orbital make-up of the electronic states", "method": {"name": "r²SCAN, with Löwdin's projections of the states", "program": "our DFT code", "known_error": "In our tests on 61 crystals, our DFT code and VASP agreed within 0.05 eV on a centre and 1 point on a share nine times in ten, but another choice of orbitals often changes a share by 10 to 60% of itself, and typically moves a centre by 0.1 eV, or by 0.3 for an early metal's d and 0.7 for a metal's p."}, "notes": ["Our DFT code projects the states on free atoms' orbitals, made orthogonal by Löwdin's method, and our own script averages over energy, so counts and shares are approximate.", "A shell's centre is the mean energy of the middle 80% of its filled states, over all its element's atoms, and its marks are the means around their 10% and 90% points. Its count includes its share of the bonds, so a formally empty shell has one too.", "Energies are from the valence-band top, and states are counted down to −12 eV, or −17 for Tl 6s, Tl 6p and S 3p. A shell may have gaps between its marks, so its centre is a mean and needn't be a level. Weight in a distant band can pull a mark far out, and the centre too.", "The shares of the highest filled and the lowest empty state are means over any states that are degenerate with them. Those within 0.3 eV can differ, since a flatter band nearby can outweigh that state.", "The rest of the states lies in shells that aren't named, such as most elements' outer s, or in no orbital, as between the atoms. Most metals' empty p shells aren't projected on, so their neighbours' counts and shares take in part of that weight.", "These states are calculated without spin–orbit coupling, which would split Tl 6p.", "The remaining notes are on the crystal's structure and ground state.", "r²SCAN puts Cu's and Ag's filled d levels too high, so such a compound's gap is typically 0.6 to 1.1 eV too narrow, and can close."], "caution": "The crystal's structure or ground state is in some doubt; see the notes after the results.", "values": {"filled_shells": {"Tl 6s": {"electrons_per_atom": 1.6, "centre_eV": -5.72, "lower_mark_eV": -8.6, "upper_mark_eV": -2.3}, "Tl 6p": {"electrons_per_atom": 1.2, "centre_eV": null, "lower_mark_eV": null, "upper_mark_eV": -1.3}, "Cu 3d": {"electrons_per_atom": 9.7, "centre_eV": -2.12, "lower_mark_eV": -3.9, "upper_mark_eV": -0.9}, "S 3p": {"electrons_per_atom": 4.7, "centre_eV": -3.69, "lower_mark_eV": -6.3, "upper_mark_eV": -0.8}}, "shares_within_0.3_eV_of_the_valence_band_top_percent": {"S 3p": 47, "Cu 3d": 46, "Tl 6p": 3, "Tl 6s": 1, "the rest": 3}, "shares_within_0.3_eV_of_the_conduction_band_bottom_percent": {"S 3p": 41, "Tl 6s": 23, "Cu 3d": 14, "Tl 6p": 11, "the rest": 12}, "shares_of_the_highest_filled_state_percent": {"Cu 3d": 49, "S 3p": 48, "Tl 6p": 2, "the rest": 1}, "shares_of_the_lowest_empty_state_percent": {"S 3p": 34, "Tl 6s": 20, "Cu 3d": 19, "Tl 6p": 12, "the rest": 15}}, "structure": {"cell": {"a": 12.509, "b": 3.981, "c": 12.446}, "sites": [["Tl", "4c", 0.0663, 0.25, 0.2555], ["Tl", "4c", 0.1752, 0.25, 0.5804], ["Cu", "4c", 0.2021, 0.25, 0.8498], ["Cu", "4c", 0.4256, 0.25, 0.4754], ["S", "4c", 0.1253, 0.25, 0.056], ["S", "4c", 0.3635, 0.25, 0.2953], ["S", "4c", 0.381, 0.25, 0.8793]], "relaxed_in": "r²SCAN", "starting_structure": "a calculated one from the Materials Project"}, "ground_state": {"method": "r²SCAN", "program": "our DFT code", "energy_above_hull_meV_per_atom": 38, "magnetic_order": "none"}, "notes_on_the_results": {"notes": ["Part of Tl 6p lies far down, among the s bands, which pull its lower mark down to −14.0 eV, and can pull its centre too, which comes out at −5.83 eV, so neither is given as a value.", "The remaining notes are on the crystal's structure and ground state.", "The ground state's band edges weren't searched for again with spin–orbit coupling, so its gap with that may be too wide."]}, "run_times": {"this_property": ["Our DFT code, r²SCAN single point with density of states (28 atoms, 72 k-points, 350-point k-mesh for the density of states): 65 s on 16 vCPUs (AMD EPYC)."]}}